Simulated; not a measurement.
{"formula": "Ta3CrGa2C2", "space_group": "P3m1", "property": "Bader charges", "method": {"name": "r²SCAN, with Bader's analysis of the density", "program": "our DFT code", "known_error": "In our tests on over 100 crystals, our DFT code's and VASP's mean charges of an element differed by 0.01 e in the median, and by about 0.3 e at most, in perchlorates, where our DFT code's match a calculation with all the electrons."}, "notes": ["Sites are numbered by element in the order of the structure's list, and are given only where an element's atoms differ by 0.05 e or more.", "A Bader charge is not an oxidation state: in a salt it's usually smaller, and in an alloy it also counts how the atoms share the space.", "Our own script averages the atoms' charges, and gives any maximum of the density on a bond between two like atoms of a non-metal or metalloid to those atoms.", "Electrons between the atoms, as in an electride, count as an atom's unless the density has a maximum there.", "The values leave out spin–orbit coupling.", "The remaining notes are on the crystal's structure and ground state.", "r²SCAN puts the magnetic metals Cr, Fe and Co too low in energy beside many of their compounds, so one that has been made can seem unstable, most of all where that element is among its competing phases.", "r²SCAN can give a metal moments that are too large, or that the real one lacks, and can choose the wrong order."], "caution": "The crystal's structure or ground state is in some doubt; see the notes after the results.", "values": {"mean_charges_e": {"Ta": 1.31, "Cr": 1.07, "Ga": -0.61, "C": -1.89}, "charges_of_unlike_sites_e": {"Ga1": -0.56, "Ga2": -0.66, "C1": -2.0, "C2": -1.79}, "mean_basin_volumes_Å3": {"Ta": 13.7, "Cr": 10.0, "Ga": 18.4, "C": 10.8}}, "structure": {"cell": {"a": 3.077, "c": 13.363}, "sites": [["Ta", "1a", 0, 0, 0], ["Ta", "1a", 0, 0, 0.3252], ["Ta", "1b", "1/3", "2/3", 0.5112], ["Cr", "1b", "1/3", "2/3", 0.8312], ["Ga", "1a", 0, 0, 0.6758], ["Ga", "1b", "1/3", "2/3", 0.1622], ["C", "1c", "2/3", "1/3", 0.4188], ["C", "1c", "2/3", "1/3", 0.9026]], "relaxed_in": "r²SCAN", "starting_structure": "a calculated one from the Open Quantum Materials Database"}, "ground_state": {"method": "r²SCAN", "program": "our DFT code", "energy_above_hull_meV_per_atom": 65, "magnetic_order": "antiferromagnetic", "kind_of_order_is_decided_in_this_method": false}, "notes_on_the_results": {"notes": ["The remaining notes are on the crystal's structure and ground state.", "The magnetic order is undecided, since the lowest states are too close to rank with confidence."]}, "run_times": {"this_property": ["Our DFT code, r²SCAN single point with Bader charges (16 atoms, 512 k-points, spin-polarised): 60 s on 16 vCPUs (AMD EPYC)."]}}